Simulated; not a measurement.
{"formula": "Ba2Sr3As4", "space_group": "P2_1/c", "property": "point defect", "of": {"defect": "C on As's site", "site": ["As", "4e", 0.003, 0.1085, 0.6097]}, "method": {"name": "HSE06 supercell at one k-point, with the atoms held where r²SCAN+rVV10 left them after a search in PBEsol, and corrected for its size", "program": "VASP 6.6.1, with our DFT code for the band gap and the permittivities, and pydefect 0.10.1 for the correction", "known_error": "Only two deep acceptors' levels were checked, which were 0.06 and 0.13 eV deeper than measured."}, "notes": ["Each charge's spin was chosen in PBEsol, at a k-point that splits degenerate levels, so a higher one may be the true one. Only the nearest neighbours are listed, so longer bonds may be left out."], "caution": "Some of these results are doubtful; see the notes after them.", "structure": {"cell": {"a": 8.911, "b": 8.352, "c": 8.284, "beta": 114.13}, "sites": [["Ba", "4e", 0.3058, 0.1785, 0.4529], ["Sr", "2a", 0, 0, 0], ["Sr", "4e", 0.2854, 0.6516, 0.288], ["As", "4e", 0.003, 0.1085, 0.6097], ["As", "4e", 0.3954, 0.5349, 0.6785]], "relaxed_in": "r²SCAN+rVV10", "starting_structure": "a guess, made by putting other elements into another crystal's structure, and relaxing or resizing it with learned potentials"}, "values": {"host_band_gap_eV": 1.29, "stable_charges": [1, 0, -1], "transition_levels": [{"charges": "+1/0", "above_valence_band_eV": 0.63, "below_conduction_band_eV": 0.66}, {"charges": "0/-1", "above_valence_band_eV": 1.03, "below_conduction_band_eV": 0.26}]}, "ground_state": {"method": "r²SCAN+rVV10", "program": "our DFT code", "energy_above_hull_meV_per_atom": 0, "magnetic_order": "none"}, "notes_on_the_results": {"notes": ["Charges from +3 to −1 were calculated, in a supercell of 54 atoms whose images lie 11.8 Å apart. There, at one k-point, VASP relaxed 17 defect structures with PBEsol, and then, with r²SCAN+rVV10, the best at each charge that the defect held. A relaxation stops, often at its first step in the second functional, once it is predicted to gain under 4 meV more in the first or 8 meV in the second, and that gain is counted. One that runs out of steps may have up to 50 meV left. The size correction (after Kumagai and Oba) uses a static permittivity of 18 to 21 by axis. Of two sites it is on the one that is lowest at a charge of −1, by 0.57 eV in PBEsol. Its other charges were started only there, and on another site its levels may differ.", "VASP then ran HSE06 on five of the defect's structures and on the perfect cell, with the atoms held. Those are the states that were stable in r²SCAN or might become so, and the hybrid hasn't tested any other charge. The valence-band top is the perfect cell's highest level, moved by r²SCAN's step from its k-point to the true top, and the gap of 1.3 eV is HSE06's by our DFT code.", "As the Fermi level rises through the gap, the defect's charge goes from +1 to 0, then −1. (+1/0) lies 0.63 eV above the valence-band top and 0.66 eV below the conduction-band bottom. (0/−1) lies 1.03 eV above the valence-band top and 0.26 eV below the conduction-band bottom.", "Counting from the valence-band top, the study from r²SCAN+rVV10's energies, in the same gap, has (+1/0) at 0.57 eV; (0/−1) at 0.97 eV.", "At a charge of −1, it has 1 As at 2.05 Å, where As had 1 As at 2.55 Å, and lies 0.9 Å off the site. At a charge of 0, with one unpaired electron and 67% of the atoms' spin on one C, it has 1 As at 1.97 Å, where As had 1 As at 2.55 Å, and lies 1.1 Å off the site. At a charge of +1, with two unpaired electrons and 65% of the atoms' spin on one C, it has 1 As at 1.92 Å, where As had 1 As at 2.55 Å, and lies 1.0 Å off the site.", "In the study in r²SCAN, the last electron at a charge of −1 is bound hardly more deeply, if at all, than one that traps itself in the perfect crystal, which gains 0.33 eV with its self-interaction avoided. So it may belong or pass to the host, and that charge may not be stable.", "The remaining notes are on the crystal's structure and ground state.", "At its size, the gap in r²SCAN+rVV10 is typically 20 to 40% too narrow, by our tests, and can be under half the real one."]}, "run_times": {"this_property": ["Our DFT code, r²SCAN single point (18 atoms, 16 k-points): 13 s on 4 vCPUs (Intel Xeon).", "Our DFT code, r²SCAN single point (18 atoms, 72 k-points): 20 s on 16 vCPUs (Intel Xeon).", "Our DFT code, r²SCAN single point with band energies, 4 runs (18 atoms, 16 k-points): from 10 s (bands at 20 k-points) to 20 s (bands at 55 k-points) on 16 vCPUs (Intel Xeon), summing to 61 s.", "Our DFT code, r²SCAN single point with band energies, 3 runs (18 atoms): from 24 s (16 k-points, bands at 5 k-points) to 43 s (36 k-points, bands at 4 k-points) on 4 vCPUs (Intel Xeon), summing to 92 s.", "Our DFT code, HSE06 single point with band energies (18 atoms, 36 k-points, bands at 7 k-points): 10 min on 32 vCPUs (Intel Xeon).", "Our DFT code, r²SCAN DFPT Γ-point phonons, permittivity and Born charges with their ground state (18 atoms, 40 k-points, 192-point k-mesh for the field's response in a reduced basis): 27 min on 16 vCPUs (Intel Xeon).", "pydefect, finite-size charge corrections, 22 runs: 2 to 3 s each on 4 vCPUs (AMD EPYC), summing to 45 s.", "Its runs, timed or not, include those on the perfect crystal, and the semilocal search for the defect's structures."]}}